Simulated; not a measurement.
{"formula": "MgCu4In", "space_group": "F-43m", "property": "phonon spectrum", "method": {"name": "harmonic phonons by finite displacements in r²SCAN", "program": "The DFT code for the forces and phonopy 4.13 for the interpolation, with our own scripts for the force constants and sums", "known_error": "In our tests on crystals that r²SCAN makes metals without moments, the entropy at 298 K was typically 2% from the measured one and at worst 13% too low (13 crystals), the highest optical frequency at Γ, without any longitudinal shift, typically 4% and at worst 14% (14), and the zone's boundary wasn't tested."}, "notes": ["The force constants are from frozen waves at 6 distinct wavevectors, on a superlattice that is at least 13 Å across.", "The electrons are smeared by 0.15 eV, which weakens any anomaly that comes from the Fermi surface.", "The sums over the modes are given whether or not the crystal survives to each temperature, and leave out anharmonicity, thermal expansion and the electrons' part.", "The k-points can move a metal's low modes far: in our tests a denser mesh raised one by half in one metal, and made a large imaginary one real in another.", "An instability that the Fermi surface causes between the calculated wavevectors could be missed, as could a weak one to a uniform strain.", "The Debye temperature is that of a Debye spectrum with the same mean frequency, and can lie far from the usual one, which rests on the sound waves.", "The dispersion's lines are in the reciprocal axes of the conventional cell, and run from Γ up to the wave that doubles the primitive cell. A point with * is interpolated, which is least sure for the lowest branches, and can make a real mode imaginary."], "values": {"has_imaginary_modes": false, "highest_frequency_cm-1": 306, "optical_frequencies_at_gamma_cm-1": [97, 97, 97, 117, 117, 117, 166, 166, 211, 211, 211, 227, 227, 227, 306], "frequencies_at_zone_boundary_cm-1": {"L": [71, 71, 88, 88, 99, 103, 138, 138, 151, 151, 155, 201, 201, 212, 223, 228, 228, 284], "X": [78, 78, 92, 92, 107, 126, 132, 135, 135, 155, 161, 188, 188, 218, 228, 228, 255, 259]}, "dispersion_cm-1": {"(ζ, 0, 0)": {"ζ = 0": [0, 0, 0, 97, 97, 97, 117, 117, 117, 166, 166, 211, 211, 211, 227, 227, 227, 306], "ζ = 1/4*": [30, 30, 53, 96, 97, 97, 115, 116, 116, 163, 167, 207, 207, 211, 227, 227, 227, 302], "ζ = 1/2": [55, 55, 95, 97, 97, 100, 118, 118, 118, 155, 166, 198, 198, 212, 228, 228, 230, 291], "ζ = 3/4*": [71, 71, 94, 94, 105, 112, 128, 128, 141, 144, 164, 191, 191, 216, 228, 228, 240, 275], "ζ = 1": [78, 78, 92, 92, 107, 126, 132, 135, 135, 155, 161, 188, 188, 218, 228, 228, 255, 259]}, "(ζ, ζ, 0)": {"ζ = 0": [0, 0, 0, 97, 97, 97, 117, 117, 117, 166, 166, 211, 211, 211, 227, 227, 227, 306], "ζ = 1/4*": [36, 44, 74, 95, 97, 98, 114, 115, 119, 162, 165, 203, 208, 210, 223, 227, 230, 299], "ζ = 1/2": [68, 79, 96, 96, 102, 108, 115, 122, 145, 152, 159, 197, 207, 217, 223, 224, 234, 282], "ζ = 3/4*": [83, 85, 90, 99, 110, 116, 123, 125, 146, 147, 166, 194, 196, 220, 224, 227, 247, 264], "ζ = 1": [78, 78, 92, 92, 107, 126, 132, 135, 135, 155, 161, 188, 188, 218, 228, 228, 255, 259]}, "(ζ, ζ, ζ)": {"ζ = 0": [0, 0, 0, 97, 97, 97, 117, 117, 117, 166, 166, 211, 211, 211, 227, 227, 227, 306], "ζ = 1/8*": [24, 24, 49, 96, 97, 97, 116, 116, 116, 165, 165, 208, 209, 209, 226, 226, 228, 303], "ζ = 1/4*": [46, 46, 89, 96, 96, 96, 118, 118, 120, 162, 162, 206, 206, 207, 226, 226, 229, 296], "ζ = 3/8*": [63, 63, 92, 92, 98, 101, 128, 128, 142, 157, 157, 203, 203, 210, 226, 227, 227, 288], "ζ = 1/2": [71, 71, 88, 88, 99, 103, 138, 138, 151, 151, 155, 201, 201, 212, 223, 228, 228, 284]}}, "density_of_states": {"bin_width_cm-1": 20, "percent_of_modes": [0, 0, 2, 5, 18, 12, 9, 10, 5, 7, 8, 16, 2, 3, 2, 0]}, "mean_frequency_cm-1": 157, "mean_frequency_by_element_cm-1": {"Mg": 208, "Cu": 157, "In": 103}, "debye_temperature_of_the_mean_frequency_K": 300, "widest_gap_cm-1": 21, "branch_groups": [{"branches": 11, "range_cm-1": [0, 167], "kinetic_energy_percent": {"Cu": 71, "In": 26}}, {"branches": 7, "range_cm-1": [188, 306], "kinetic_energy_percent": {"Cu": 60, "Mg": 38}}], "zero_point_energy_meV_per_atom": 29.1, "vibrational_free_energy_meV_per_atom": {"50 K": 29, "100 K": 25, "200 K": 5, "298 K": -26, "600 K": -164, "1000 K": -407}, "vibrational_entropy_J_per_K_mol_atoms": {"50 K": 3.5, "100 K": 11.9, "200 K": 25.6, "298 K": 34.8, "600 K": 51.7, "1000 K": 64.3}, "isochoric_heat_capacity_J_per_K_mol_atoms": {"50 K": 7.7, "100 K": 16.5, "200 K": 22.2, "298 K": 23.6, "600 K": 24.6, "1000 K": 24.8}, "isochoric_specific_heat_at_298_K_J_per_g_K": 0.361, "mean_on_site_force_constant_N_per_m": {"Mg": 64, "Cu": 107, "In": 81}, "rms_displacement_along_one_axis_at_298_K_Å": {"Mg": 0.101, "Cu": 0.091, "In": 0.091}, "rms_displacement_along_one_axis_at_0_K_Å": {"Mg": 0.06, "Cu": 0.045, "In": 0.04}}, "structure": {"cell": {"a": 6.987}, "sites": [["Mg", "4a", 0, 0, 0], ["Cu", "16e", 0.6253, 0.6253, 0.6253], ["In", "4c", 0.25, 0.25, 0.25]], "relaxed_in": "r²SCAN", "starting_structure": "a calculated one from the Materials Project"}, "ground_state": {"method": "r²SCAN", "program": "dft", "energy_above_hull_meV_per_atom": 0, "magnetic_order": "none"}, "notes_on_the_results": {"notes": ["The zone's boundary is listed only where a wave doubles the cell. The softest mode there has 86% of its kinetic energy on Cu and 14% on In, and moves the atoms mostly across the wavevector. Cu moves furthest."]}, "run_times": {"this_property": ["r²SCAN single point (6 atoms, 1,024 k-points): 9 s on 4 vCPUs (AMD EPYC).", "r²SCAN single point, 24 runs: from 16 s (6 atoms, 1,024 k-points) to 2.0 min (24 atoms, 256 k-points) on 16 vCPUs (AMD EPYC), summing to 22 min.", "phonopy, phonon spectrum and thermal properties from given force constants (6 atoms): 2 s on 4 vCPUs (AMD EPYC).", "phonopy, phonon density of states from given force constants (6 atoms): 2 s on 4 vCPUs (AMD EPYC).", "phonopy, phonon dispersion from given force constants (6 atoms): 1 s on 4 vCPUs (AMD EPYC).", "Together these used 6.0 vCPU-hours."]}}